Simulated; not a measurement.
{"formula": "Ra2AmSnO6", "space_group": "Fm-3m", "property": "effective masses", "method": {"name": "r²SCAN without spin–orbit coupling or phonons, as the bare bands' conductivity masses, averaged over each edge's carriers at 300 K", "program": "The DFT code and BoltzTraP2 26.3.1", "known_error": "We have no test on magnets or on f bands, whose masses depend strongly on the functional."}, "notes": ["The distance to the next band is the least at one k-point, among the states within 0.1 eV of the edge.", "The masses are averaged over magnetic domains.", "A density-of-states mass is that of one band with both spins which would hold as many carriers.", "The moments are held in their order, which a real crystal may have lost at 300 K. Another order, even of nearly the same energy, can halve or double a heavy mass.", "In reality an actinide's 5f bands are much changed by spin–orbit coupling and by correlation, which are left out, so the figures for any edge that is made of them are only a rough guide.", "Coordinates of k are in the reciprocal axes of the conventional cell.", "The remaining notes are on the crystal's structure and ground state.", "Nearly all the compounds of Am and Ra from which the hull is built are copies of like elements' compounds, so a missing competing phase is likelier than usual.", "A partly filled 5f shell has several states in r²SCAN, and a calculation can end in one that is up to 0.1 eV per atom above the lowest, with another gap and another ranking of the magnetic orders. In our tests against measurement, r²SCAN bound trivalent americium too weakly, by about 0.8 eV for each Am atom, and tetravalent by 0.4. So it can make americium divalent where it really isn't.", "r²SCAN puts the filled 5f levels of americium too high and the empty ones too low, so the real gap may be much wider than r²SCAN's, as it was by 1.5 to 2 eV in our tests of three dioxides.", "r²SCAN can choose the wrong magnetic order, or give one to a crystal that really has none."], "caution": "Some of these results are doubtful; see the notes after them.", "values": {"electron_mass_mₑ": 1.4, "electron_density_of_states_mass_mₑ": 2.3, "effective_density_of_conduction_states_at_300_K_per_cm3": 8.6e+19, "conduction_bottom_at": "near k = (0.58, 0.54, 0)", "distance_to_the_next_conduction_band_of_its_spin_eV": 0.31, "distance_to_the_conduction_bottom_of_the_other_spin_eV": 1.97, "hole_mass_mₑ": 2.0, "hole_density_of_states_mass_mₑ": 1.6, "effective_density_of_valence_states_at_300_K_per_cm3": 4.9e+19, "valence_top_at": "Γ", "distance_to_the_next_valence_band_of_its_spin_eV": 0.36, "distance_to_the_valence_top_of_the_other_spin_eV": 1.29}, "structure": {"cell": {"a": 8.61}, "sites": [["Ra", "8c", 0.25, 0.25, 0.25], ["Am", "4a", 0, 0, 0], ["Sn", "4b", 0.5, 0.5, 0.5], ["O", "24e", 0.2578, 0, 0]], "relaxed_in": "r²SCAN", "starting_structure": "a guess, made by putting other elements into another crystal's structure, with its cell estimated from like compounds, by learned potentials and a fit to DFT's volumes"}, "ground_state": {"method": "r²SCAN", "program": "dft", "energy_above_hull_meV_per_atom": 0, "magnetic_order": "ferromagnetic"}, "notes_on_the_results": {"notes": ["The gap of these bands, 0.62 eV, is well under HSE06's, 2.27, so their edges may be other states than the real ones, or have other shapes.", "The remaining notes are on the crystal's structure and ground state.", "The ground state's moments on americium are the spins alone, without the orbital moments that spin–orbit coupling brings. The real moments on americium, and their order, may be quite different, or they may vanish.", "A distortion to a lower symmetry strains the crystal by up to 0.8% and shifts atoms by up to 0.04 Å, which is averaged out in the structure that is given."]}, "run_times": {"this_property": ["r²SCAN single point with band energies, 2 runs (10 atoms, 6×6×6 k-mesh, spin-polarised): 45 s (bands at 1 k-point) and 60 s (bands at 40 k-points) on 4 vCPUs (Intel Xeon).", "r²SCAN single point with band energies, 4 runs (10 atoms, 6×6×6 k-mesh, spin-polarised): from 33 s (bands at 229 k-points) to 58 s (bands at 253 k-points) on 16 vCPUs (Intel Xeon), summing to 3.0 min.", "BoltzTraP2, band interpolation and Boltzmann transport (10 atoms, 5 bands, 482 irreducible k-points): 7 s on 4 vCPUs (AMD EPYC).", "Together these used 55 vCPU-minutes."]}}